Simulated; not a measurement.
{"property": "binding of a point defect to a dislocation", "host": "AlAs", "host_structure": "zinc-blende", "dislocation": "90° Shockley partial", "burgers_vector": "1/6⟨112⟩, 2.32 Å long", "line": "⟨110⟩", "glide_plane": "{111}", "core": "Al core", "form": "glide set, with the double-period reconstruction", "defect": "interstitial O", "series": ["Interstitials at the 90° Shockley partial (Al core; double period) in AlAs, by defect", "Interstitial O at the dislocations of AlAs, by dislocation"], "definition": "The defect's energy in the perfect crystal less that at its best place found at the core, each over the same cell without it, so that a positive value means attraction. The defect is defined by the atoms added and removed, and may take any shape. The main value has the Fermi level at the middle of each method's own gap, and on each side the charge that HSE06 makes stable there, among those found. The cores' own bands keep their filling.", "cell": "A periodic cell of 576 atoms, 16.1 Å long along the line, has two straight dislocations of opposite sign, joined by a ribbon of intrinsic stacking fault. Each lies 20 Å from the nearest other, and the cell was strained to cancel its mean stress, except along the line. The two cores are chemically unlike, and can carry opposite charges, which shifts each one's electrostatic potential. One dislocation takes the defect.", "method": "Plane-wave PAW DFT in our DFT code, at 0 K, with no vibrations or spin–orbit coupling. Every run has a cutoff of 330 eV (the middle of its fade, and below the program's default for many elements), with our DFT code's larger frozen core for As, and Gaussian smearing of 0.01 eV. r²SCAN relaxed the structures, at its own lattice. The values in HSE06 and a dielectric-dependent r²SCAN hybrid (12.1% exact exchange, which is 1/ε∞ in r²SCAN) are single points on those. Each supercell's energy follows our DFT code's search for lower electronic states, magnetic ones included. The reference is a perfect supercell of 576 atoms with the same length along the line. Forces are under 0.02 eV/Å, at the k-point (¼, ¼, ¼). Charged cells have Kumagai and Oba's correction, with r²SCAN's static permittivity (a mean of 10.3), and the two cells are aligned by the potential at the atoms farthest from the cores. A charge counts only where our own test finds its carriers bound to the defect, and not spread through the cell or along a core. A carrier that only a hybrid's own relaxation would trap is missed.", "search": "At the core the learned potential PET-MAD made 96 relaxations, from unlike hollows and other places and from random leaps. At each charge of the main search another learned potential relaxed 76 starts. In 152 more in all, the interstitial had changed places with a near atom. DFT relaxed 18 structures: the lowest of those, and at other charges its own lowest and some with a bond opened. The perfect crystal was searched likewise, with 12 in DFT.", "known_errors": "This kind of calculation missed its small check against measurements. In Si, r²SCAN binds neutral O 44% and neutral B 90% more strongly than measured, and neutral Au 53% more weakly, though measurements average over sites. A weaker check of sites, mostly against images of nitride alloys, passed with 9 of 10: in eight cases in GaN, AlN and diamond (four from one experiment) r²SCAN puts the solute on the observed side of the core, as its size alone would, and in GaN it picks the dislocation that gathers more Al, but not the one that gathers more Mg. Binding energies in other hosts, and the charge levels, are unchecked. In 15 repeats, a cell with 1.8 times the atoms changed r²SCAN's binding by 0.025 eV (3%) on average, and by up to 0.08 eV (20%) for a charged dopant in GaAs. In 5, a longer line changed it by 0.016 eV (1%) on average. In 29 random cases, two searches from different seeds, one twice as wide and neither with exchanges of atoms, gave main values within 0.05 eV in 25. For a vacancy and an interstitial in SiC they differed by 0.6 and 0.7 eV (19 and 66%). In 6 cases the energy at some charge differed by over 0.1 eV, so the other charges and the levels are less sure. On 67 bindings in 14 semiconductors, r²SCAN in VASP differed by 0.024 eV (2%) on average, and at most by 0.18 eV (43%), for Cu in InP. That leaves out five in which VASP ended in another spin state, and those in which it gave no value. In 58 tests of r²SCAN, PBEsol and RPBE on small cells, these settings gave forces within 0.5% of those at 600 eV with the default cores.", "doubts": ["A charged defect's binding here includes the electrostatic potential of a charged line, which depends on the distance to the other core, and in a real crystal on its screening."], "charge": {"at_the_core": 2, "in_the_perfect_crystal": 0}, "binding_energy_eV": {"r²SCAN": 3.42, "HSE06": 3.42, "dielectric-dependent r²SCAN hybrid": 3.58}, "agreement": "All find attraction. They span 0.16 eV, or 5% of their mean size.", "by_charge": {"+3": {"r²SCAN at the core": "3 Al at 1.77–1.86 Å, 1.0 μB, but not stable while the clean core is neutral, so the core itself may hold these carriers", "r²SCAN in the perfect crystal": "not calculated"}, "+2": {"r²SCAN at the core": "3 Al at 1.77–1.87 Å, 0.0 μB", "r²SCAN in the perfect crystal": "leaves holes in a band"}, "+1": {"r²SCAN at the core": "2 Al at 1.67–1.69 Å, 1.0 μB", "r²SCAN in the perfect crystal": "not calculated"}, "0": {"r²SCAN at the core": "2 Al at 1.67–1.69 Å, 0.0 μB", "r²SCAN in the perfect crystal": "1 Al + 1 As at 1.69–1.76 Å, 0.0 μB", "binding_eV": {"r²SCAN": 2.99, "HSE06": 2.83}}, "−1": {"r²SCAN at the core": "not calculated", "r²SCAN in the perfect crystal": "3 Al at 1.81–1.85 Å, 1.0 μB"}, "−2": {"r²SCAN at the core": "changes the other dislocation's bonds, probably by passing carriers to it", "r²SCAN in the perfect crystal": "4 Al at 1.97–1.98 Å, 0.0 μB"}}, "charge_levels": {"about": "Transitions between the charges that count, in eV above the perfect crystal's valence edge, so with no shallow, hydrogen-like ones. HSE06 has only the charges that r²SCAN makes stable, or nearly so, in or near its gap, at the core or in the crystal. The core's are given only within the window in which the clean core stays neutral, as judged by the clean array's bands and by opening a bond to trap two carriers. Here it's narrowed by a deeper trap, which separate runs found by relaxing a guest's charged form without the guest.", "r²SCAN": {"crystal's_gap": 1.81, "in_the_perfect_crystal": {"0/−2": 0.77}, "window": [0.81, 1.29], "at_the_core": {"+2/0": 1.12}, "binding_eV_with_the_Fermi_level_at_the_window's_ends": [3.52, 1.94]}, "HSE06": {"crystal's_gap": 2.09, "in_the_perfect_crystal": {"0/−2": 1.05}, "window": [0.97, 1.68], "at_the_core": {"+2/0": 1.34}, "binding_eV_with_the_Fermi_level_at_the_window's_ends": [3.57, 1.57]}}, "by_place": {"about": "r²SCAN's binding at each unlike place that it relaxed, with the charge 0 there and in the perfect crystal. It leaves out 2 where the defect didn't hold that charge or the other dislocation changed, which may be lower.", "columns": ["x from the core's middle (Å)", "y", "the clean site's volume (% over the crystal's)", "nearest atoms", "binding (eV)"], "rows": [[1.6, 0.3, 1.3, "2 Al at 1.67–1.69 Å", 2.99], [-1.8, 0.3, 1.0, "2 Al at 1.67–1.69 Å", 2.98], [-1.9, 0.2, 0.7, "2 Al at 1.69 Å", 2.88]]}, "structures_in_r²SCAN": {"about": "Of the main states. Atoms are given in Å from the guest, with z along the line, and at the core y normal to {111}. The crystal's nearest neighbours are 2.46 Å apart. An interstitial's clean site is the six nearest atoms of the clean cell. A Löwdin charge depends on its basis, and suits only a comparison of the two places.", "clean_core": {"period_ang": 8.03, "in_8.03_ang_of_line": {"rings_of_3_4_5_or_7_atoms": {"5": 4, "7": 8}, "atoms_without_their_four_usual_neighbours": {"Al bonded to 1 Al and 3 As": 4}}, "shortest_and_longest_bonds_ang": {"Al–As": [2.4, 2.6], "Al–Al": [2.57, 2.58]}, "least_and_greatest_bond_angle_deg": [92, 136]}, "at_the_core": {"ang_from_the_core's_middle": 1.5, "side": "the extra half-plane's (compressed)", "clean_site's_Voronoi_volume_percent_over_the_crystal's": 2.1, "electron's_potential_energy_at_the_clean_site_over_the_far_atoms'_eV": 0.71, "nearest_atoms": "3 Al at 1.77–1.87 Å", "host_atoms_that_moved_over_0.3_bonds": 1, "Lowdin_charge_e": -0.84, "moment_added_to_the_cell_muB": 0.0, "charge_correction_eV": 0.27, "atoms": ["O 0.00 0.00 0.00", "Al 1.76 0.15 0.07", "Al -1.13 0.02 1.48", "Al -1.12 0.06 -1.50", "As -2.62 -1.13 -0.04", "As 1.95 2.55 0.08", "As 2.63 -0.92 -1.92", "As -1.50 2.43 -1.90", "As -1.53 2.38 2.03", "As 2.64 -0.92 2.08", "Al -1.72 -3.44 0.06", "Al 0.78 3.28 -1.94", "As -0.70 -0.94 3.75", "Al 0.75 3.26 2.08", "As -0.93 -0.79 -3.93", "Al -2.63 3.28 0.07", "Al 1.50 -0.12 -3.94", "Al 1.57 -0.10 4.13", "Al 2.16 -3.36 -1.89"]}, "in_the_perfect_crystal": {"nearest_atoms": "1 Al + 1 As at 1.69–1.76 Å", "host_atoms_that_moved_over_0.3_bonds": 0, "Lowdin_charge_e": -0.8, "moment_added_to_the_cell_muB": 0.0, "relaxation_volume_from_the_cell's_pressure_ang3": 12.9, "atoms": ["O 0.00 0.00 0.00", "Al 0.43 -1.63 0.00", "As 0.49 1.69 0.00", "As -1.91 -2.33 0.00", "Al -0.70 2.15 -2.09", "Al -0.70 2.15 2.09", "As 1.68 -2.21 -2.03", "As 1.68 -2.21 2.03", "Al 2.92 2.04 0.00", "As -2.95 1.14 -1.99", "As -2.95 1.14 1.99", "Al -2.95 -1.34 -1.98", "Al -2.95 -1.34 1.99", "As 0.50 1.15 -4.00", "As 0.50 1.15 4.00", "Al 0.49 -1.32 -3.99", "Al 0.49 -1.32 3.99"]}}, "run_times": ["r²SCAN relaxation of the host alone in the dipole's cell, with a search for lower electronic states, in our DFT code (576 atoms): 30 s on one H100.", "a search of a defect's sites and shapes, with the learned potential PET-MAD, 2 runs (576 atoms): 395 to 562 s each on 16 vCPUs (AMD EPYC, Intel Xeon).", "r²SCAN relaxation of the defect in the dipole's cell, with a search for lower electronic states, in our DFT code, 18 runs (577 atoms): 33 to 91 s each on one H100.", "relaxations with a learned potential, and not DFT, 14 runs (577 atoms): 6 to 26 s each on one shared H100.", "r²SCAN relaxation of the host after the guest has left, in the dipole's cell, with a search for lower electronic states, in our DFT code, 4 runs (576 atoms): 37 to 56 s each on one H100.", "HSE06 single point of the defect in the dipole's cell, with a search for lower electronic states, in our DFT code, 3 runs (577 atoms): 54 to 59 s each on one H100.", "HSE06 single point of the host alone in the dipole's cell, with a search for lower electronic states, in our DFT code (576 atoms): 49 s on one H100.", "r²SCAN relaxation of carriers that the clean core traps, in the dipole's cell, with a search for lower electronic states, in our DFT code, 2 runs (576 atoms): 29 to 52 s each on one H100.", "HSE06 single point of carriers that the clean core traps, in the dipole's cell, with a search for lower electronic states, in our DFT code (576 atoms): 49 s on one H100.", "dielectric-dependent r²SCAN hybrid single point of the defect in the dipole's cell, with a search for lower electronic states, in our DFT code (577 atoms): 74 s on one H100.", "dielectric-dependent r²SCAN hybrid single point of the host alone in the dipole's cell, with a search for lower electronic states, in our DFT code (576 atoms): 77 s on one H100.", "r²SCAN relaxation of the host alone in the perfect supercell, with a search for lower electronic states, in our DFT code (576 atoms): 24 s on one H100.", "r²SCAN relaxation of the defect in the perfect supercell, with a search for lower electronic states, in our DFT code, 12 runs (577 atoms): 30 to 363 s each on one H100.", "HSE06 single point of the defect in the perfect supercell, with a search for lower electronic states, in our DFT code, 2 runs (577 atoms): 54 to 63 s each on one H100.", "HSE06 single point of the host alone in the perfect supercell, with a search for lower electronic states, in our DFT code (576 atoms): 50 s on one H100.", "dielectric-dependent r²SCAN hybrid single point of the defect in the perfect supercell, with a search for lower electronic states, in our DFT code (577 atoms): 78 s on one H100.", "dielectric-dependent r²SCAN hybrid single point of the host alone in the perfect supercell, with a search for lower electronic states, in our DFT code (576 atoms): 72 s on one H100."]}